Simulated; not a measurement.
{"material": "amorphous SiO₂/largely crystalline HfO₂ with an oxide layer of Nb, at 3.6×10¹⁴ cations/cm²", "family": "thinner and thicker dipole layers between amorphous silica and largely crystalline hafnia", "design": {"dopant": "Nb", "codopant": null, "share": 50, "cations": 4}, "added_cations_1e14_per_cm2": {"Nb": 3.63}, "method": "Learned potentials made this structure. NEP89 quenched the two films, and PET-MAD relaxed them, and then, with every mass set to 25 u, melted the middle of the stack at 5000 K, held it at 3200 K for 4.5 ps, cooled it to 1400 K in 9 ps and then to 100 K, and relaxed it. r²SCAN at 500 eV (PAW, Γ point, dipole correction) then relaxed it for up to 12 steps, towards 0.12 eV/Å. Atoms tagged 0 stayed where the potentials put them, and those tagged 2 moved as one body. The undoped stacks' and crystalline oxides' values were calculated beforehand in the DFT code, with the same PAW files. A threshold shift is the vacuum step of a blank, which is the same stack with a layer of HfO₂, less this stack's. The blank's layer has as many cations as this one. What HSE06 adds to the blank is taken from a blank with eight. No cell was tested for whether bonds still join the silica to the hafnia.", "check_against_measurements": "At this dose the method failed its check. With La, Al and Y, mean shifts from the blank were 0.165 V off, where predicting no shift gives 0.166, though the three came out in the measured order. From the stack with no layer, which wasn't the check's zero, they were 0.05 V off. The measured values were interpolated or scaled from other doses, and the other elements and quantities are unchecked at this one. No measured shift was compared for Nb.", "limits": "There is no silicon channel, gate metal or fixed charge, and the layer was put at the interface by hand. The potentials have no explicit long-range electrostatics. PET-MAD's energies favour large dipoles more than r²SCAN's do, so it probably exaggerates differences between layers. The slab's free faces can set its gap. The melt's height is fixed by an assumed volume for each oxide, which the added thickness mostly repeats.", "note": "This is one small glass. Its step scatters from glass to glass by 0.6 to 1.2 V, depending on the layer, so only the mean of many is a prediction. A state's shares are as the DFT code divides it among the atoms, and another division would give other shares.", "zero_of_the_shifts": "The blank only adds HfO₂ to HfO₂, which should shift nothing, yet its vacuum step lies 0.21 ± 0.05 V from that of the stack with no layer, for an unknown cause. So the zero of these shifts is unsure by about that much, and those from the blank were mostly more negative than the measured ones.", "threshold_shift_of_all_cells_V": {"mean": -0.245, "standard_error": 0.067, "cells": 128, "mean_from_the_stack_with_no_layer": -0.032}, "r2SCAN": {"vacuum_step_hafnia_less_silica_eV": -1.385, "slab_gap_eV": 3.221, "highest_filled_state_shares": {"Si": 0.0, "O": 0.95, "Hf": 0.05, "Nb": 0.0}, "lowest_empty_state_shares": {"Si": 0.0, "O": 0.35, "Hf": 0.11, "Nb": 0.54}, "threshold_shift_V": -0.551, "largest_force_left_eV_per_angstrom": 0.117, "dopants": {"Nb": {"effective_coordination_number": 5.32, "oxygen_bond_angstrom": 1.959, "share_of_its_oxygens_on_Si": 0.1, "share_of_its_oxygens_on_Hf": 0.86}}, "Si_O_Si_bridges": 44, "oxygens_on_one_Si": 8, "O_O_bonds": 0}, "structure_from_the_learned_potentials": {"cell_angstrom": [10.5, 10.5, 28.0], "elements": "Si O O O O Si Si O O O Si O Si O O Si Si O Si Si O O O O O O O Si O O Si O O O O O O O Si O Si Si O O Si O Si O O O O Si O O O O Si O O O Si O O Si O O Si O O Si Si Si O Hf Hf O O O O O O O O Hf O Hf O O O O O Hf O Hf O Hf O O O O O Hf Hf O O Hf Hf O O O O O Hf Hf O O O O Hf Hf O O O O Hf Hf O O O O Hf Hf O O Hf Hf O Hf Hf O O O Hf O Nb O O O Nb O O O O O O Nb O Nb", "tags": "00000101101101110010101010110010110000110110010101101101111000011010010022122212111111222121212112212111221211122211112212211211122222211221221111111111111111", "positions_angstrom": [[2.89, 8.423, 5.722], [7.888, 6.806, 6.07], [8.286, 2.009, 7.048], [9.665, 8.575, 5.574], [4.387, 8.602, 5.146], [10.398, 10.17, 12.326], [6.776, 9.222, 8.603], [4.119, 3.715, 9.609], [9.135, 4.261, 10.592], [8.072, 8.752, 7.739], [2.146, 9.06, 10.868], [1.022, 4.859, 13.88], [1.938, 3.24, 6.789], [7.154, 0.106, 9.339], [7.225, 9.363, 14.247], [8.544, 5.532, 9.811], [1.843, 8.073, 8.263], [3.144, 2.26, 6.309], [7.431, 9.43, 12.685], [1.388, 6.0, 6.264], [5.73, 2.025, 10.479], [4.971, 0.527, 5.556], [3.431, 8.901, 11.841], [1.742, 9.541, 5.364], [7.581, 3.55, 12.822], [8.966, 5.626, 8.258], [7.125, 7.81, 12.268], [8.739, 3.154, 11.736], [0.643, 9.047, 7.722], [0.4, 2.81, 6.484], [0.863, 1.045, 9.848], [2.182, 4.626, 6.026], [6.942, 5.682, 10.315], [10.078, 2.834, 12.56], [7.006, 9.18, 5.311], [5.868, 2.868, 6.001], [1.496, 6.551, 7.795], [10.315, 5.756, 5.966], [3.423, 7.935, 13.177], [6.394, 8.182, 9.769], [8.16, 8.385, 6.145], [6.917, 0.968, 10.68], [8.927, 9.582, 12.211], [10.125, 0.452, 6.094], [8.85, 5.644, 6.635], [1.84, 2.214, 10.389], [0.329, 9.528, 6.184], [2.134, 7.842, 9.818], [4.987, 1.571, 8.06], [10.462, 0.718, 11.122], [3.365, 3.93, 13.501], [9.874, 1.693, 7.066], [1.953, 10.305, 9.812], [6.508, 10.478, 11.897], [2.157, 7.042, 5.286], [8.869, 7.046, 10.417], [7.261, 7.232, 10.742], [2.182, 4.593, 11.19], [0.208, 0.196, 13.842], [5.635, 9.435, 7.476], [4.702, 1.822, 6.468], [6.578, 3.609, 8.362], [3.113, 8.473, 7.339], [2.3, 4.971, 12.809], [6.563, 5.453, 14.74], [1.97, 3.516, 8.374], [2.522, 3.591, 9.919], [10.328, 1.296, 8.55], [8.047, 4.34, 6.17], [5.345, 2.785, 9.119], [7.188, 3.207, 6.892], [5.518, 9.542, 5.863], [3.474, 2.127, 21.026], [10.473, 0.657, 22.419], [6.606, 7.447, 14.528], [6.969, 2.126, 21.03], [5.219, 4.614, 22.796], [5.224, 7.055, 22.847], [5.143, 8.954, 19.3], [5.225, 9.864, 22.792], [8.819, 3.33, 19.03], [5.486, 5.697, 18.226], [1.539, 8.786, 19.223], [3.161, 9.841, 18.738], [2.285, 10.419, 16.561], [10.362, 4.672, 18.595], [10.47, 4.654, 20.839], [10.468, 7.378, 21.034], [10.479, 9.906, 20.835], [4.748, 0.264, 17.618], [1.726, 9.861, 22.79], [1.652, 2.246, 17.377], [3.471, 4.655, 20.84], [10.451, 10.135, 18.725], [10.472, 2.129, 21.033], [6.43, 0.705, 18.804], [8.579, 0.732, 18.848], [3.472, 7.376, 21.036], [8.72, 4.614, 22.794], [8.512, 5.887, 18.607], [6.976, 7.374, 21.028], [10.449, 2.994, 14.449], [5.293, 7.595, 17.848], [10.217, 8.968, 16.958], [1.726, 1.802, 22.842], [3.474, 0.656, 22.417], [10.337, 6.138, 15.242], [8.718, 7.058, 22.854], [7.111, 1.117, 16.985], [9.163, 8.568, 19.228], [3.49, 2.929, 16.751], [3.478, 9.9, 20.835], [6.972, 5.908, 22.423], [8.72, 3.244, 21.321], [2.637, 6.553, 12.867], [0.396, 7.818, 14.507], [4.053, 0.863, 14.579], [5.442, 8.22, 15.912], [6.971, 0.659, 22.422], [8.721, 8.494, 21.318], [1.751, 0.858, 18.884], [1.719, 4.61, 22.795], [8.726, 9.867, 22.787], [7.186, 8.239, 17.682], [6.892, 4.422, 18.621], [1.721, 8.492, 21.318], [8.529, 7.068, 15.696], [3.486, 8.338, 17.384], [1.482, 3.541, 18.992], [5.22, 1.807, 22.849], [5.221, 3.246, 21.321], [5.225, 8.492, 21.32], [1.716, 7.053, 22.848], [6.972, 9.904, 20.838], [10.467, 5.906, 22.424], [4.106, 9.809, 15.848], [10.385, 1.042, 17.08], [1.722, 3.244, 21.319], [3.469, 5.906, 22.426], [9.168, 4.631, 14.672], [8.72, 1.807, 22.848], [6.973, 4.652, 20.84], [0.887, 9.513, 15.315], [8.216, 1.848, 10.96], [7.296, 3.778, 14.721], [0.142, 6.215, 17.231], [5.86, 2.675, 19.015], [7.558, 3.758, 16.827], [3.739, 2.653, 14.929], [10.486, 3.527, 16.879], [5.644, 2.922, 14.903], [1.691, 2.321, 15.148], [4.919, 7.525, 13.51], [0.925, 8.993, 11.921], [2.824, 8.814, 14.471], [8.875, 7.547, 17.636], [8.733, 2.179, 15.214], [8.7, 2.054, 17.24]]}, "structure_after_r2SCAN": {"cell_angstrom": [10.5, 10.5, 28.0], "elements": "Si O O O O Si Si O O O Si O Si O O Si Si O Si Si O O O O O O O Si O O Si O O O O O O O Si O Si Si O O Si O Si O O O O Si O O O O Si O O O Si O O Si O O Si O O Si Si Si O Hf Hf O O O O O O O O Hf O Hf O O O O O Hf O Hf O Hf O O O O O Hf Hf O O Hf Hf O O O O O Hf Hf O O O O Hf Hf O O O O Hf Hf O O O O Hf Hf O O Hf Hf O Hf Hf O O O Hf O Nb O O O Nb O O O O O O Nb O Nb", "tags": "00000101101101110010101010110010110000110110010101101101111000011010010022122212111111222121212112212111221211122211112212211211122222211221221111111111111111", "positions_angstrom": [[2.89, 8.423, 5.722], [7.888, 6.806, 6.07], [8.286, 2.009, 7.048], [9.665, 8.575, 5.574], [4.387, 8.602, 5.146], [10.467, 10.178, 12.316], [6.776, 9.222, 8.603], [4.121, 3.709, 9.6], [9.25, 4.372, 10.592], [8.072, 8.752, 7.739], [2.198, 9.084, 10.824], [1.032, 4.822, 13.76], [1.938, 3.24, 6.789], [7.179, 0.113, 9.307], [7.123, 9.43, 14.25], [8.6, 5.609, 9.816], [1.843, 8.073, 8.263], [3.144, 2.26, 6.309], [7.477, 9.502, 12.717], [1.388, 6.0, 6.264], [5.735, 2.022, 10.467], [4.971, 0.527, 5.556], [3.521, 8.898, 11.729], [1.742, 9.541, 5.364], [7.59, 3.589, 12.689], [8.966, 5.626, 8.258], [7.193, 7.878, 12.261], [8.778, 3.203, 11.639], [0.643, 9.047, 7.722], [0.4, 2.81, 6.484], [0.868, 1.042, 9.827], [2.182, 4.626, 6.026], [7.009, 5.725, 10.354], [10.089, 2.8, 12.462], [7.006, 9.18, 5.311], [5.868, 2.868, 6.001], [1.496, 6.551, 7.795], [10.315, 5.756, 5.966], [3.485, 7.919, 13.06], [6.38, 8.206, 9.782], [8.16, 8.385, 6.145], [6.978, 1.021, 10.616], [9.009, 9.569, 12.364], [10.125, 0.452, 6.094], [8.85, 5.644, 6.635], [1.828, 2.216, 10.396], [0.329, 9.528, 6.184], [2.112, 7.84, 9.813], [4.987, 1.571, 8.06], [10.44, 0.668, 11.069], [3.405, 3.966, 13.432], [9.874, 1.693, 7.066], [1.989, 10.326, 9.772], [6.643, 10.574, 11.882], [2.157, 7.042, 5.286], [8.897, 7.146, 10.373], [7.293, 7.29, 10.74], [2.176, 4.611, 11.131], [0.317, 0.244, 13.806], [5.635, 9.435, 7.476], [4.702, 1.822, 6.468], [6.578, 3.609, 8.362], [3.113, 8.473, 7.339], [2.328, 4.981, 12.734], [6.57, 5.461, 14.711], [1.97, 3.516, 8.374], [2.524, 3.584, 9.903], [10.328, 1.296, 8.55], [8.047, 4.34, 6.17], [5.348, 2.786, 9.112], [7.188, 3.207, 6.892], [5.518, 9.542, 5.863], [3.324, 1.864, 20.79], [10.323, 0.394, 22.183], [6.624, 7.446, 14.437], [6.819, 1.864, 20.794], [5.068, 4.351, 22.56], [5.074, 6.792, 22.611], [4.848, 8.395, 19.063], [5.075, 9.601, 22.556], [8.72, 3.098, 18.809], [5.256, 5.366, 17.916], [1.406, 8.517, 18.993], [3.022, 9.559, 18.512], [2.348, 10.433, 16.43], [10.268, 4.454, 18.402], [10.32, 4.392, 20.603], [10.318, 7.115, 20.798], [10.329, 9.643, 20.599], [4.767, 0.015, 17.626], [1.576, 9.598, 22.554], [1.65, 2.044, 17.215], [3.321, 4.392, 20.604], [10.33, 9.949, 18.522], [10.321, 1.866, 20.797], [6.384, 0.714, 18.646], [8.516, 0.563, 18.606], [3.322, 7.113, 20.8], [8.569, 4.351, 22.558], [8.476, 5.663, 18.472], [6.826, 7.111, 20.792], [10.443, 2.917, 14.353], [5.024, 7.258, 17.524], [10.194, 8.794, 16.792], [1.576, 1.54, 22.606], [3.324, 0.394, 22.181], [10.377, 6.118, 15.03], [8.568, 6.796, 22.618], [6.995, 1.123, 16.812], [8.953, 8.4, 18.964], [3.511, 2.731, 16.662], [3.328, 9.638, 20.599], [6.822, 5.645, 22.187], [8.57, 2.981, 21.085], [2.635, 6.568, 12.783], [0.522, 7.803, 14.358], [4.103, 0.852, 14.408], [5.375, 8.2, 15.732], [6.82, 0.396, 22.186], [8.571, 8.231, 21.082], [1.617, 0.611, 18.711], [1.569, 4.348, 22.559], [8.576, 9.604, 22.551], [7.016, 7.619, 17.417], [6.784, 4.307, 18.406], [1.571, 8.229, 21.082], [8.602, 7.061, 15.418], [3.294, 8.199, 17.01], [1.392, 3.312, 18.82], [5.069, 1.544, 22.613], [5.071, 2.983, 21.085], [5.074, 8.229, 21.084], [1.565, 6.79, 22.612], [6.822, 9.641, 20.602], [10.317, 5.644, 22.188], [4.161, 9.811, 15.687], [10.345, 0.838, 16.815], [1.572, 2.982, 21.083], [3.319, 5.643, 22.19], [9.191, 4.57, 14.574], [8.57, 1.544, 22.612], [6.823, 4.389, 20.604], [0.927, 9.464, 15.241], [8.263, 1.959, 10.76], [7.294, 3.781, 14.595], [0.046, 6.024, 17.037], [5.718, 2.604, 18.83], [7.564, 3.673, 16.646], [3.744, 2.616, 14.818], [10.428, 3.311, 16.71], [5.638, 2.945, 14.78], [1.722, 2.308, 15.013], [4.967, 7.432, 13.35], [1.004, 9.021, 11.901], [2.902, 8.85, 14.312], [8.811, 7.304, 17.427], [8.685, 2.085, 15.01], [8.683, 1.91, 17.015]]}, "run_times": ["melt and quench of 2 cells with the learned potential PET-MAD, 64 runs (158 atoms): 1,985 to 5,702 s each on 4 vCPUs (AMD EPYC, Intel Xeon).", "r²SCAN relaxation, 128 runs (158 atoms): 85 to 743 s each on 16 vCPUs (AMD EPYC, Intel Xeon).", "HSE06 single point, 4 runs (158 atoms): 402 to 542 s each on 16 vCPUs (AMD EPYC)."]}